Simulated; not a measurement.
{"formula": "SrLa3Y2Te6", "space_group": "C2/m", "property": "Bader charges", "method": {"name": "r²SCAN+rVV10, with Bader's analysis of the density", "program": "our DFT code", "known_error": "In our tests on over 100 crystals, our DFT code's and VASP's mean charges of an element differed by 0.01 e in the median, and by about 0.3 e at most, in perchlorates, where our DFT code's match a calculation with all the electrons."}, "notes": ["Sites are numbered by element in the order of the structure's list, and are given only where an element's atoms differ by 0.05 e or more.", "A Bader charge is not an oxidation state: in a salt it's usually smaller, and in an alloy it also counts how the atoms share the space.", "Our own script averages the atoms' charges, and gives any maximum of the density on a bond between two like atoms of a non-metal or metalloid to those atoms.", "Electrons between the atoms, as in an electride, count as an atom's unless the density has a maximum there.", "The values leave out spin–orbit coupling."], "structure": {"cell": {"a": 19.693, "b": 4.489, "c": 9.057, "beta": 103.89}, "sites": [["Sr", "2a", 0, 0, 0], ["La", "2c", 0, 0, 0.5], ["La", "4i", 0.3363, 0, 0.1728], ["Y", "4i", 0.3307, 0, 0.6605], ["Te", "4i", 0.1684, 0, 0.0954], ["Te", "4i", 0.1695, 0, 0.5738], ["Te", "4i", 0.4933, 0, 0.747]], "relaxed_in": "r²SCAN+rVV10", "starting_structure": "a calculated one from the Alexandria database"}, "values": {"mean_charges_e": {"Sr": 1.39, "La": 1.47, "Y": 1.69, "Te": -1.53}, "charges_of_unlike_sites_e": {"Te1": -1.51, "Te2": -1.58, "Te3": -1.5}, "mean_basin_volumes_Å3": {"Sr": 19.1, "La": 25.1, "Y": 17.7, "Te": 43.2}}, "ground_state": {"method": "r²SCAN+rVV10", "program": "our DFT code", "energy_above_hull_meV_per_atom": 35, "magnetic_order": "none"}, "run_times": {"this_property": ["Our DFT code, r²SCAN+rVV10 single point with Bader charges (12 atoms, 270 k-points): 28 s on 16 vCPUs (AMD EPYC)."]}}